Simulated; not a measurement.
{"material": "amorphous GeO₂", "defect": "Cu in place of Ge", "method": "These results are calculated by density functional theory, in the hybrid HSE06 unless a key names another functional. The film is modelled by 6 periodic cells, with no surface, which were chosen from 11 for a low energy and a wide gap. First the learned potential PET-MAD-S 1.6 quenched them from the melt at about 60 K/ps, with springs to keep hot anions from pairing. r²SCAN then aged each by keeping whichever of over 100 local disturbances lowered it, and r²SCAN+rVV10 relaxed it to zero stress. Plain r²SCAN then relaxed its atoms once more. Each site is a random Ge atom of a cell. The film only relaxes about the defect, and isn't melted or annealed with it, so an impurity that was there during growth may be bonded otherwise. Our plane-wave PAW DFT code relaxed each charge at fixed volume and spin, first in r²SCAN (500 eV) from distorted starts and from the neighbouring charges' structures, and then in HSE06 (450 eV) from the best of those, at the k-point (¼, ¼, ¼), with Γ too for the band edges. Spin–orbit coupling and zero-point motion are left out. Charged cells have Kumagai and Oba's correction, and vertical levels that of Gake et al., both in our own code, with the film's dielectric constants from perturbation theory in r²SCAN, at Γ in one to three of its cells.", "known_error": "In our tests, mostly on vacancies, H and main-group guests in oxides and nitrides, a site's thermodynamic level in HSE06 moved by 0.05 eV in VASP at the same structures (root mean square), by 0.2 in a cell four times as large, and by 0.2 with 60% more starts, which moved a mean of six sites by 0.1. Most hardly moved, and a few by 1 eV or more. Those starts moved HSE06's vertical levels by 0.4 eV, and formation energies in both HSE06 and r²SCAN by 0.2, apart from two sites in Si₃N₄. Where we compared them, HSE06's gaps of such cells lay from about 1.5 eV under measured ones (SiO₂ and AlN) to about 1 over (Nb₂O₅), so whether a level near an edge is in a real film's gap isn't settled.", "check_against_measurements": "In HSE06, eleven vertical levels in amorphous oxides were 0.9 eV from measured absorption, photoemission and detrapping energies (root mean square), which misses our bar of 0.6, though an absorption also has the attraction that these leave out. The error in a change was 1.2 eV, against 2.1 for predicting none. HSE06's thermodynamic levels in two silicate glasses failed against redox potentials in melts: under 80% of pairs were in order, and changes were worse than predicting none. A melt compensates each charge and these cells don't, and the errors follow the defect's charge, by about 1 eV for each unit.", "definitions": "A level is the Fermi level at which two relaxed charges are equal in energy, whatever barrier lies between them. A vertical level keeps the atoms of its first charge, and has no attraction between electron and hole. Each method's edges are its own highest filled and lowest empty levels of the same cell with nothing added. They can be tail states, and they and the film's own traps can lie on the miscoordinated atoms that a fast quench leaves. U is the level at which a charge gains an electron less that at which it loses one. It is given only at sites where every carrier is on or beside the defect, and the spin on the Cu changes in both steps with no bond between anions made or broken, so its mean needn't be the difference of the mean levels. A carrier counts as spread if under about half of it lies in a sphere of 15 atoms' volume. So small a cell can't hold a shallow, hydrogen-like state. A state with no unpaired electron is spin-restricted. Each method has its own state of each charge, which is the lowest that it found, except that one with a spread carrier has to be 0.7 eV lower to count, and one with a carrier trapped elsewhere 0.5 eV. Charges that weren't tried can be lower, as the film itself can trap further carriers. A bond is any contact within 0.45 Å of the covalent radii's sum that no third atom bridges at over 80°. Formation energies have the Fermi level at the method's own valence edge, and exchange atoms with fcc Cu and Ge. They leave out what the glass itself gained, where undoing the defect shows a gain. If the Cu held all the change, its formal valence would be the charge plus 4.", "charges_tried": ["0", "−1", "−2"], "charges_left_out_as_too_large_for_the_cell": ["−3"], "sites": 6, "levels": [{"charges": "0/−1", "above_valence_edge_in_hse06_ev": {"mean": 2.19, "standard_deviation": 0.35, "sites": 6}, "below_conduction_edge_in_hse06_ev": {"mean": 3.03, "standard_deviation": 0.39, "sites": 6}, "above_valence_edge_by_site_in_hse06_ev": [2.1, 2.03, 2.51, 1.76, 2.03, 2.72], "above_valence_edge_in_r2scan_ev": {"mean": 1.3, "standard_deviation": 0.14, "sites": 6}, "notes_on_hse06": ["At 3 of the 6 sites the spin changes on the atoms beside the Cu, and hardly on the Cu itself."]}, {"charges": "−1/−2", "above_valence_edge_in_hse06_ev": {"mean": 3.49, "standard_deviation": 0.72, "sites": 6}, "below_conduction_edge_in_hse06_ev": {"mean": 1.74, "standard_deviation": 0.68, "sites": 6}, "above_valence_edge_by_site_in_hse06_ev": [3.92, 4.02, 3.92, 3.67, 3.28, 2.12], "above_valence_edge_in_r2scan_ev": {"mean": 3.08, "standard_deviation": 0.72, "sites": 6}}, {"charges": "0/−2", "above_valence_edge_in_hse06_ev": {"mean": 2.84, "standard_deviation": 0.29, "sites": 6}, "below_conduction_edge_in_hse06_ev": {"mean": 2.38, "standard_deviation": 0.27, "sites": 6}, "above_valence_edge_by_site_in_hse06_ev": [3.01, 3.02, 3.21, 2.72, 2.65, 2.42], "above_valence_edge_in_r2scan_ev": {"mean": 2.19, "standard_deviation": 0.36, "sites": 6}}], "vertical_levels": [{"from_charge": "0", "to_charge": "−1", "above_valence_edge_in_hse06_ev": {"mean": 4.17, "standard_deviation": 1.0, "sites": 6}, "below_conduction_edge_in_hse06_ev": {"mean": 1.06, "standard_deviation": 1.05, "sites": 6}, "above_valence_edge_by_site_in_hse06_ev": [3.75, 3.6, 5.85, 3.32, 3.54, 4.92], "notes_on_hse06": ["At 1 of the 6 sites it lies within the conduction band."]}, {"from_charge": "−1", "to_charge": "0", "above_valence_edge_in_hse06_ev": {"mean": 0.88, "standard_deviation": 0.14, "sites": 6}, "below_conduction_edge_in_hse06_ev": {"mean": 4.35, "standard_deviation": 0.16, "sites": 6}, "above_valence_edge_by_site_in_hse06_ev": [0.89, 0.9, 0.95, 0.63, 1.06, 0.84]}, {"from_charge": "−1", "to_charge": "−2", "above_valence_edge_in_hse06_ev": {"mean": 5.16, "standard_deviation": 0.2, "sites": 6}, "below_conduction_edge_in_hse06_ev": {"mean": 0.07, "standard_deviation": 0.12, "sites": 6}, "above_valence_edge_by_site_in_hse06_ev": [5.36, 5.45, 4.94, 5.01, 5.13, 5.07], "notes_on_hse06": ["At 1 of the 6 sites it lies within the conduction band."]}, {"from_charge": "−2", "to_charge": "−1", "above_valence_edge_in_hse06_ev": {"mean": 2.34, "standard_deviation": 0.38, "sites": 5}, "below_conduction_edge_in_hse06_ev": {"mean": 2.9, "standard_deviation": 0.43, "sites": 5}, "above_valence_edge_by_site_in_hse06_ev": [1.94, 2.75, 2.68, 2.39, 1.96, null], "notes_on_hse06": ["At 1 of the 6 sites there is no value, as a carrier lay away from the defect, the orbital nearest the gap wasn't the defect's, the changed state wasn't found on it, or a calculation failed. The mean leaves such sites out."]}], "u_by_charge_in_hse06_ev": {"−1": {"mean": 1.25, "sites": 1}}, "states_in_hse06": [{"charge": "0", "sites_by_where_its_carriers_lie": {"on or beside the defect": 6}, "sites_where_it_is_the_lowest_of_the_charges_tried_somewhere_in_the_gap": 6, "sites_by_unpaired_electrons": {"1": 6}, "sites_by_element_with_most_spin": {"O": 5, "Cu": 1}, "sites_with_a_new_bond_between_anions": {"O–O": 2}, "spin_on_the_added_Cu_where_the_state_has_unpaired_electrons": {"mean": 0.13, "standard_deviation": 0.27, "sites": 6}, "bonds_of_the_added_Cu": {"O": {"mean_number": 3.7, "mean_length_angstrom": 1.86}}, "formation_energy_in_r2scan_ev": {"mean": 6.1, "standard_deviation": 0.23, "sites": 6}}, {"charge": "−1", "sites_by_where_its_carriers_lie": {"on or beside the defect": 6}, "sites_where_it_is_the_lowest_of_the_charges_tried_somewhere_in_the_gap": 5, "sites_by_unpaired_electrons": {"0": 4, "2": 2}, "sites_by_element_with_most_spin": {"Cu": 2}, "spin_on_the_added_Cu_where_the_state_has_unpaired_electrons": {"mean": 1.03, "standard_deviation": 0.0, "sites": 2}, "bonds_of_the_added_Cu": {"O": {"mean_number": 4.0, "mean_length_angstrom": 1.82}}, "formation_energy_in_r2scan_ev": {"mean": 7.4, "standard_deviation": 0.19, "sites": 6}}, {"charge": "−2", "sites_by_where_its_carriers_lie": {"on or beside the defect": 6}, "sites_where_it_is_the_lowest_of_the_charges_tried_somewhere_in_the_gap": 6, "sites_by_unpaired_electrons": {"1": 6}, "sites_by_element_with_most_spin": {"Cu": 6}, "spin_on_the_added_Cu_where_the_state_has_unpaired_electrons": {"mean": 0.76, "standard_deviation": 0.03, "sites": 6}, "bonds_of_the_added_Cu": {"O": {"mean_number": 3.7, "mean_length_angstrom": 1.92}}, "formation_energy_in_r2scan_ev": {"mean": 10.48, "standard_deviation": 0.82, "sites": 6}}], "film": {"cells": 6, "atoms_in_a_cell": {"Ge": 36, "O": 72}, "atoms_of_all_its_cells_by_number_of_bonds_in_r2scan": {"Ge": {"4": 215, "5": 1}, "O": {"2": 431, "3": 1}}, "density_in_r2scan_rvv10_g_per_cm3": 3.62, "static_dielectric_constant_in_r2scan": 5.36, "electronic_dielectric_constant_in_r2scan": 2.6, "gap_in_hse06_ev": 5.22, "gap_in_r2scan_ev": 3.94, "cells_found_to_trap_one_hole_stably_with_nothing_added_in_hse06": "6 of 6", "level_of_that_hole_above_valence_edge_in_hse06_ev": {"mean": 0.5, "standard_deviation": 0.11, "sites": 6}, "cells_found_to_trap_one_electron_stably_with_nothing_added_in_hse06": "1 of 6"}, "run_times": ["a batch of r²SCAN relaxations in our DFT code, 110 runs (108 atoms): 17 to 1,447 s each on 16 vCPUs (AMD EPYC).", "a batch of r²SCAN single points in our DFT code, 6 runs (108 atoms): 11 to 20 s each on 16 vCPUs (AMD EPYC).", "a batch of HSE06 relaxations in our DFT code, 34 runs (108 atoms): 113 to 6,782 s each on 16 vCPUs (AMD EPYC).", "a batch of HSE06 single points in our DFT code, 12 runs (108 atoms): 38 to 7,673 s each on 16 vCPUs (AMD EPYC, Intel Xeon)."]}